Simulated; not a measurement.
{"formula": "LaPd2Au4", "space_group": "I4/mmm", "property": "plasma frequency and Fermi velocity", "method": {"name": "r²SCAN", "program": "The DFT code and BoltzTraP2 26.3.1", "known_error": "In our tests on 28 metals, its plasma frequencies missed the measured ones by 13% in the median and were mostly too high, most of all in the magnets Fe and FeSn, at 1.7 and 2.6 times the measured."}, "notes": ["BoltzTraP2 interpolated the bands from 405 irreducible k-points. The sums over the Fermi surface are at 300 K, without spin–orbit coupling. The plasma frequency is Drude's, unscreened. All electrons are taken to have one mean free path λ, which isn't calculated. Correlations that make electrons heavier are left out."], "structure": {"cell": {"a": 7.025, "c": 5.438}, "sites": [["La", "2a", 0, 0, 0], ["Pd", "4d", 0, 0.5, 0.25], ["Au", "8h", 0.3028, 0.3028, 0]], "relaxed_in": "r²SCAN", "starting_structure": "a calculated one from the Alexandria database"}, "values": {"plasma_frequency_eV": 4.42, "rms_fermi_velocity_1e5_m_per_s": 6.5, "resistivity_times_mean_free_path_1e-16_ohm_m2": 17.3, "lowest_plasma_frequency_eV": 2.93, "highest_plasma_frequency_eV": 5.0, "resistivity_times_mean_free_path_along_best_axis_1e-16_ohm_m2": 13.9, "resistivity_times_mean_free_path_along_worst_axis_1e-16_ohm_m2": 34.9}, "ground_state": {"method": "r²SCAN", "program": "dft", "energy_above_hull_meV_per_atom": 33, "magnetic_order": "none"}, "notes_on_the_results": {"notes": ["The plasma frequency is 5.00 eV in the ab plane and 2.93 along c, with a root mean square of 4.42. On their own k-mesh, these sums have 0.34 states per eV and atom at the Fermi level.", "The resistivity times λ is 13.9 × 10⁻¹⁶ Ω m² in the ab plane and 34.9 along c, with a harmonic mean of 17.3."]}, "run_times": {"this_property": ["r²SCAN single point with band energies, 2 runs (7 atoms, 7×7×7 k-mesh): 13 s (bands at 75 k-points) and 14 s (bands at 150 k-points) on 4 vCPUs (AMD EPYC).", "r²SCAN single point with band energies, 3 runs (7 atoms, 7×7×7 k-mesh): from 10 s (bands at 405 k-points) to 14 s (bands at 320 k-points) on 16 vCPUs (AMD EPYC), summing to 37 s.", "BoltzTraP2, band interpolation and Boltzmann transport, 3 runs (7 atoms, 4 bands): from 7 s (150 irreducible k-points) to 8 s (405 irreducible k-points) on 4 vCPUs (Intel Xeon), summing to 23 s.", "Together these used 13 vCPU-minutes."]}}